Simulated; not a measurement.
{"material": "amorphous Nb₀.₆La₀.₄O₂.₁ on GaN", "family": "amorphous insulators on GaN and silicon carbide", "design": {"channel": "GaN", "host": "Nb", "guest": "La", "share": 0.4, "nitrogen": 0}, "what": "one periodic stack of amorphous Nb₀.₆La₀.₄O₂.₁ and GaN(0001), with two interfaces", "formula": "Ga120La13Nb19H18N120O76", "method": "Quenched from the melt with the learned potential PET-MAD, and partly relaxed in r²SCAN with the channel's inner planes held. The barriers use this stack's line-up, HSE06 edges for the channel, and dielectric-dependent PBE0 edges for the vibrating glass. The channel is two mirrored halves, whose backs are capped with hydrogen and face each other across a gap.", "check_against_measurements": {"summary": "Barriers for holes were compared with 18 photoemission values from three groups, mostly of simple oxides on GaN. A change of insulator within one group's values was 0.63 eV off, against 1.03 eV for predicting no change, but among the metal oxides alone it was hardly better than predicting no change. Barriers for electrons failed the same check (1.6 eV off, no better than no change), and oxynitrides, the interface's own dipole and the other properties are unchecked.", "properties": {"barrier for holes": {"bar": "missed, with an error in a change of 0.63 eV, where 0.5 was allowed and predicting no change gives 1.03", "least_change_taken_as_resolved": "0.65 eV"}}, "failed": {"barrier for electrons": "an error in a change of 1.63 eV, against a bar of 0.50 and 1.60 for predicting no change"}}, "known_limit": "Against 12 measured cases on GaN and SiC, ten of this method's conduction edges were within about 0.8 eV, as often high as low. MgO's was about 3 eV too low, and that of an oxide of Al and Ti 1.5 eV too high. So a change in the barrier for electrons between insulators was no better than predicting none.", "caveats": ["By our own rule, a cell is partly crystallised if its cations' strongest Bragg peak is over half a perfect crystal's. Glassy ones have 0.15 to 0.4 of it, and some lie between.", "The hybrid's gaps of these glasses can miss those of real films by about 2 eV either way. Silica's is 9.9 eV against a measured 8.9 (Afanas'ev and Stesmans, 2000), and MgO's barriers on GaN are 2.3 eV for holes and 0.1 for electrons, against a measured 1.2 and 2.8 (Supardan and colleagues, 2019)."], "quench_ps": 13.8, "partly_crystallised": false, "strongest_bragg_peak_of_the_cations": 0.244, "barriers_ev": {"electrons": 1.105, "holes": 0.928}, "r2scan_gap_at_one_k_point_ev": 2.352, "largest_force_left_ev_angstrom": 0.427, "structure_from_learned_potential": {"lattice_angstrom": [[9.567, 5.524, 0.0], [-9.567, 5.524, 0.0], [0.0, 0.0, 46.92]], "sites_fractional": [["Ga", 0.0025, 0.5108, 0.5942], ["Ga", 0.1639, 0.834, 0.5962], ["Ga", 0.9921, 0.9912, 0.5991], ["Ga", 0.1543, 0.335, 0.6002], ["Ga", 0.3324, 0.6677, 0.5983], ["Ga", 0.3369, 0.1709, 0.5986], ["Ga", 0.4923, 0.5015, 0.5993], ["Ga", 0.6618, 0.8321, 0.5984], ["Ga", 0.4937, 0.9973, 0.5985], ["Ga", 0.6785, 0.3334, 0.5999], ["Ga", 0.8235, 0.6626, 0.5971], ["Ga", 0.8264, 0.1605, 0.596], ["N", 0.1715, 0.6726, 0.5829], ["N", 0.3299, 0.0024, 0.5839], ["N", 0.1628, 0.1674, 0.5877], ["N", 0.3235, 0.4951, 0.5849], ["N", 0.498, 0.8338, 0.5843], ["N", 0.5075, 0.3382, 0.5868], ["N", 0.6575, 0.6651, 0.5838], ["N", 0.8301, 0.9966, 0.584], ["N", 0.6607, 0.1633, 0.5842], ["N", 0.831, 0.501, 0.5833], ["N", 0.9942, 0.8284, 0.5839], ["N", 0.9919, 0.3345, 0.5838], ["Ga", 0.1684, 0.668, 0.5418], ["Ga", 0.3334, 0.0005, 0.5426], ["Ga", 0.166, 0.1669, 0.5439], ["Ga", 0.332, 0.4992, 0.5432], ["Ga", 0.5001, 0.8335, 0.5429], ["Ga", 0.502, 0.3347, 0.5438], ["Ga", 0.665, 0.6665, 0.5427], ["Ga", 0.8327, 0.9989, 0.5425], ["Ga", 0.6654, 0.1664, 0.5427], ["Ga", 0.8321, 0.4998, 0.5421], ["Ga", 0.9991, 0.8327, 0.5425], ["Ga", 0.9995, 0.3332, 0.5423], ["N", 0.0, 0.5, 0.529], ["N", 0.1667, 0.8333, 0.529], ["N", 0.0, 0.0, 0.529], ["N", 0.1667, 0.3333, 0.529], ["N", 0.3333, 0.6667, 0.529], ["N", 0.3333, 0.1667, 0.529], ["N", 0.5, 0.5, 0.529], ["N", 0.6667, 0.8333, 0.529], ["N", 0.5, 0.0, 0.529], ["N", 0.6667, 0.3333, 0.529], ["N", 0.8333, 0.6667, 0.529], ["N", 0.8333, 0.1667, 0.529], ["Ga", 0.0, 0.5, 0.4873], ["Ga", 0.1667, 0.8333, 0.4873], ["Ga", 0.0, 0.0, 0.4873], ["Ga", 0.1667, 0.3333, 0.4873], ["Ga", 0.3333, 0.6667, 0.4873], ["Ga", 0.3333, 0.1667, 0.4873], ["Ga", 0.5, 0.5, 0.4873], ["Ga", 0.6667, 0.8333, 0.4873], ["Ga", 0.5, 0.0, 0.4873], ["Ga", 0.6667, 0.3333, 0.4873], ["Ga", 0.8333, 0.6667, 0.4873], ["Ga", 0.8333, 0.1667, 0.4873], ["N", 0.1667, 0.6667, 0.4736], ["N", 0.3333, 1.0, 0.4736], ["N", 0.1667, 0.1667, 0.4736], ["N", 0.3333, 0.5, 0.4736], ["N", 0.5, 0.8333, 0.4736], ["N", 0.5, 0.3333, 0.4736], ["N", 0.6667, 0.6667, 0.4736], ["N", 0.8333, 1.0, 0.4736], ["N", 0.6667, 0.1667, 0.4736], ["N", 0.8333, 0.5, 0.4736], ["N", 0.0, 0.8333, 0.4736], ["N", 1.0, 0.3333, 0.4736], ["Ga", 0.1667, 0.6667, 0.4319], ["Ga", 0.3333, 1.0, 0.4319], ["Ga", 0.1667, 0.1667, 0.4319], ["Ga", 0.3333, 0.5, 0.4319], ["Ga", 0.5, 0.8333, 0.4319], ["Ga", 0.5, 0.3333, 0.4319], ["Ga", 0.6667, 0.6667, 0.4319], ["Ga", 0.8333, 1.0, 0.4319], ["Ga", 0.6667, 0.1667, 0.4319], ["Ga", 0.8333, 0.5, 0.4319], ["Ga", 0.0, 0.8333, 0.4319], ["Ga", 1.0, 0.3333, 0.4319], ["N", 0.0, 0.5, 0.4183], ["N", 0.1667, 0.8333, 0.4183], ["N", 0.0, 0.0, 0.4183], ["N", 0.1667, 0.3333, 0.4183], ["N", 0.3333, 0.6667, 0.4183], ["N", 0.3333, 0.1667, 0.4183], ["N", 0.5, 0.5, 0.4183], ["N", 0.6667, 0.8333, 0.4183], ["N", 0.5, 0.0, 0.4183], ["N", 0.6667, 0.3333, 0.4183], ["N", 0.8333, 0.6667, 0.4183], ["N", 0.8333, 0.1667, 0.4183], ["Ga", 0.0, 0.5, 0.3766], ["Ga", 0.1667, 0.8333, 0.3766], ["Ga", 0.0, 0.0, 0.3766], ["Ga", 0.1667, 0.3333, 0.3766], ["Ga", 0.3333, 0.6667, 0.3766], ["Ga", 0.3333, 0.1667, 0.3766], ["Ga", 0.5, 0.5, 0.3766], ["Ga", 0.6667, 0.8333, 0.3766], ["Ga", 0.5, 0.0, 0.3766], ["Ga", 0.6667, 0.3333, 0.3766], ["Ga", 0.8333, 0.6667, 0.3766], ["Ga", 0.8333, 0.1667, 0.3766], ["N", 0.1667, 0.6667, 0.3629], ["N", 0.3333, 1.0, 0.3629], ["N", 0.1667, 0.1667, 0.3629], ["N", 0.3333, 0.5, 0.3629], ["N", 0.5, 0.8333, 0.3629], ["N", 0.5, 0.3333, 0.3629], ["N", 0.6667, 0.6667, 0.3629], ["N", 0.8333, 1.0, 0.3629], ["N", 0.6667, 0.1667, 0.3629], ["N", 0.8333, 0.5, 0.3629], ["N", 0.0, 0.8333, 0.3629], ["N", 1.0, 0.3333, 0.3629], ["H", 0.3333, 1.0, 0.3412], ["H", 0.1667, 0.1667, 0.3412], ["H", 0.3333, 0.5, 0.3412], ["H", 0.5, 0.8333, 0.3412], ["H", 0.6667, 0.6667, 0.3412], ["H", 0.6667, 0.1667, 0.3412], ["H", 0.8333, 0.5, 0.3412], ["H", 0.0, 0.8333, 0.3412], ["H", 1.0, 0.3333, 0.3412], ["Ga", 0.0022, 0.4955, 0.9999], ["Ga", 0.1663, 0.8324, 0.0008], ["Ga", 0.0009, 0.0034, 0.0011], ["Ga", 0.1685, 0.3354, 0.0015], ["Ga", 0.33, 0.6669, 0.9987], ["Ga", 0.3372, 0.1734, 0.0009], ["Ga", 0.4987, 0.5045, 0.9963], ["Ga", 0.6697, 0.8385, 0.9999], ["Ga", 0.5027, 0.0004, 0.9997], ["Ga", 0.6687, 0.3387, 0.9977], ["Ga", 0.8324, 0.666, 0.0079], ["Ga", 0.8362, 0.1682, 0.9999], ["N", 0.1632, 0.6661, 0.0136], ["N", 0.3341, 0.0015, 0.0131], ["N", 0.1687, 0.1673, 0.0139], ["N", 0.3355, 0.5033, 0.0134], ["N", 0.5009, 0.834, 0.0132], ["N", 0.5029, 0.3407, 0.0127], ["N", 0.6661, 0.6691, 0.0131], ["N", 0.834, 0.0017, 0.0146], ["N", 0.6681, 0.1703, 0.0121], ["N", 0.8374, 0.5009, 0.0139], ["N", 0.0007, 0.8348, 0.0139], ["N", 1.0, 0.3321, 0.0149], ["Ga", 0.1664, 0.6661, 0.0552], ["Ga", 0.3341, 0.0006, 0.0552], ["Ga", 0.1674, 0.1672, 0.0556], ["Ga", 0.3342, 0.5009, 0.0548], ["Ga", 0.4997, 0.8332, 0.0549], ["Ga", 0.501, 0.3353, 0.0546], ["Ga", 0.6639, 0.6665, 0.0557], ["Ga", 0.833, 0.0004, 0.0557], ["Ga", 0.667, 0.1673, 0.0546], ["Ga", 0.8339, 0.4977, 0.056], ["Ga", 0.0019, 0.8352, 0.0564], ["Ga", 0.9999, 0.3329, 0.0558], ["N", 0.0, 0.5, 0.069], ["N", 0.1667, 0.8333, 0.069], ["N", 0.0, 0.0, 0.069], ["N", 0.1667, 0.3333, 0.069], ["N", 0.3333, 0.6667, 0.069], ["N", 0.3333, 0.1667, 0.069], ["N", 0.5, 0.5, 0.069], ["N", 0.6667, 0.8333, 0.069], ["N", 0.5, 0.0, 0.069], ["N", 0.6667, 0.3333, 0.069], ["N", 0.8333, 0.6667, 0.069], ["N", 0.8333, 0.1667, 0.069], ["Ga", 0.0, 0.5, 0.1107], ["Ga", 0.1667, 0.8333, 0.1107], ["Ga", 0.0, 0.0, 0.1107], ["Ga", 0.1667, 0.3333, 0.1107], ["Ga", 0.3333, 0.6667, 0.1107], ["Ga", 0.3333, 0.1667, 0.1107], ["Ga", 0.5, 0.5, 0.1107], ["Ga", 0.6667, 0.8333, 0.1107], ["Ga", 0.5, 0.0, 0.1107], ["Ga", 0.6667, 0.3333, 0.1107], ["Ga", 0.8333, 0.6667, 0.1107], ["Ga", 0.8333, 0.1667, 0.1107], ["N", 0.1667, 0.6667, 0.1244], ["N", 0.3333, 1.0, 0.1244], ["N", 0.1667, 0.1667, 0.1244], ["N", 0.3333, 0.5, 0.1244], ["N", 0.5, 0.8333, 0.1244], ["N", 0.5, 0.3333, 0.1244], ["N", 0.6667, 0.6667, 0.1244], ["N", 0.8333, 1.0, 0.1244], ["N", 0.6667, 0.1667, 0.1244], ["N", 0.8333, 0.5, 0.1244], ["N", 0.0, 0.8333, 0.1244], ["N", 1.0, 0.3333, 0.1244], ["Ga", 0.1667, 0.6667, 0.1661], ["Ga", 0.3333, 1.0, 0.1661], ["Ga", 0.1667, 0.1667, 0.1661], ["Ga", 0.3333, 0.5, 0.1661], ["Ga", 0.5, 0.8333, 0.1661], ["Ga", 0.5, 0.3333, 0.1661], ["Ga", 0.6667, 0.6667, 0.1661], ["Ga", 0.8333, 1.0, 0.1661], ["Ga", 0.6667, 0.1667, 0.1661], ["Ga", 0.8333, 0.5, 0.1661], ["Ga", 0.0, 0.8333, 0.1661], ["Ga", 1.0, 0.3333, 0.1661], ["N", 0.0, 0.5, 0.1797], ["N", 0.1667, 0.8333, 0.1797], ["N", 0.0, 0.0, 0.1797], ["N", 0.1667, 0.3333, 0.1797], ["N", 0.3333, 0.6667, 0.1797], ["N", 0.3333, 0.1667, 0.1797], ["N", 0.5, 0.5, 0.1797], ["N", 0.6667, 0.8333, 0.1797], ["N", 0.5, 0.0, 0.1797], ["N", 0.6667, 0.3333, 0.1797], ["N", 0.8333, 0.6667, 0.1797], ["N", 0.8333, 0.1667, 0.1797], ["Ga", 0.0, 0.5, 0.2214], ["Ga", 0.1667, 0.8333, 0.2214], ["Ga", 0.0, 0.0, 0.2214], ["Ga", 0.1667, 0.3333, 0.2214], ["Ga", 0.3333, 0.6667, 0.2214], ["Ga", 0.3333, 0.1667, 0.2214], ["Ga", 0.5, 0.5, 0.2214], ["Ga", 0.6667, 0.8333, 0.2214], ["Ga", 0.5, 0.0, 0.2214], ["Ga", 0.6667, 0.3333, 0.2214], ["Ga", 0.8333, 0.6667, 0.2214], ["Ga", 0.8333, 0.1667, 0.2214], ["N", 0.1667, 0.6667, 0.2351], ["N", 0.3333, 1.0, 0.2351], ["N", 0.1667, 0.1667, 0.2351], ["N", 0.3333, 0.5, 0.2351], ["N", 0.5, 0.8333, 0.2351], ["N", 0.5, 0.3333, 0.2351], ["N", 0.6667, 0.6667, 0.2351], ["N", 0.8333, 1.0, 0.2351], ["N", 0.6667, 0.1667, 0.2351], ["N", 0.8333, 0.5, 0.2351], ["N", 0.0, 0.8333, 0.2351], ["N", 1.0, 0.3333, 0.2351], ["H", 0.3333, 1.0, 0.2568], ["H", 0.1667, 0.1667, 0.2568], ["H", 0.3333, 0.5, 0.2568], ["H", 0.5, 0.8333, 0.2568], ["H", 0.6667, 0.6667, 0.2568], ["H", 0.6667, 0.1667, 0.2568], ["H", 0.8333, 0.5, 0.2568], ["H", 0.0, 0.8333, 0.2568], ["H", 1.0, 0.3333, 0.2568], ["O", 0.1848, 0.393, 0.9101], ["O", 0.7979, 0.3008, 0.831], ["O", 0.0256, 0.7968, 0.7879], ["O", 0.9371, 0.5283, 0.7993], ["O", 0.3671, 0.1713, 0.6379], ["O", 0.0322, 0.5341, 0.8535], ["O", 0.3151, 0.6784, 0.961], ["Nb", 0.9857, 0.4138, 0.8222], ["La", 0.4119, 0.1513, 0.863], ["O", 0.2171, 0.7931, 0.6866], ["Nb", 0.4497, 0.9198, 0.8202], ["O", 0.632, 0.2799, 0.8838], ["Nb", 0.3183, 0.006, 0.6603], ["O", 0.0001, 0.4647, 0.9608], ["O", 0.1524, 0.2401, 0.7198], ["O", 0.9996, 0.2831, 0.8581], ["O", 0.1886, 0.0263, 0.6809], ["O", 0.9137, 0.2518, 0.6859], ["O", 0.0176, 0.5422, 0.6335], ["O", 0.2849, 0.5103, 0.6889], ["O", 0.5501, 0.0287, 0.8515], ["La", 0.585, 0.4204, 0.6642], ["O", 0.3813, 0.6059, 0.883], ["Nb", 0.5476, 0.391, 0.7905], ["O", 0.3507, 0.1714, 0.9606], ["O", 0.298, 0.8495, 0.7806], ["O", 0.1117, 0.6523, 0.7428], ["O", 0.9031, 0.8796, 0.9121], ["Nb", 0.4296, 0.6352, 0.6681], ["O", 0.4143, 0.7485, 0.8269], ["Nb", 0.0221, 0.1396, 0.8371], ["O", 0.4917, 0.4162, 0.754], ["O", 0.9845, 0.5062, 0.6842], ["O", 0.9541, 0.9488, 0.6372], ["O", 0.4618, 0.4943, 0.6383], ["O", 0.3412, 0.6646, 0.6372], ["O", 0.1542, 0.3273, 0.9628], ["Nb", 0.0245, 0.3251, 0.9374], ["O", 0.6329, 0.6501, 0.9007], ["La", 0.8148, 0.7898, 0.8118], ["La", 0.7633, 0.1558, 0.8778], ["O", 0.9333, 0.7416, 0.68], ["O", 0.2467, 0.4668, 0.8415], ["O", 0.6904, 0.3841, 0.9606], ["O", 0.9718, 0.4122, 0.9055], ["O", 0.6074, 0.064, 0.7322], ["O", 0.6976, 0.537, 0.8087], ["O", 0.0525, 0.2876, 0.8058], ["Nb", 0.1618, 0.497, 0.8807], ["O", 0.0891, 0.3325, 0.6386], ["O", 0.8311, 0.9462, 0.6853], ["La", 0.7741, 0.4913, 0.8583], ["O", 0.6857, 0.8633, 0.9603], ["O", 0.4978, 0.4329, 0.8618], ["O", 0.1673, 0.5527, 0.7969], ["Nb", 0.1081, 0.683, 0.7809], ["O", 0.2484, 0.2595, 0.7791], ["La", 0.21, 0.0358, 0.7947], ["Nb", 0.3247, 0.266, 0.7339], ["O", 0.6597, 0.8265, 0.6383], ["O", 0.1828, 0.1431, 0.8463], ["O", 0.8569, 0.9971, 0.8544], ["O", 0.3326, 0.0204, 0.9075], ["Nb", 0.2531, 0.4266, 0.7921], ["O", 0.8602, 0.1627, 0.9607], ["O", 0.5121, 0.5381, 0.9579], ["Nb", 0.9273, 0.3488, 0.6519], ["O", 0.1642, 0.8492, 0.9603], ["O", 0.64, 0.2991, 0.7711], ["O", 0.9865, 0.0215, 0.8043], ["O", 0.9348, 0.1524, 0.9134], ["O", 0.9814, 0.9908, 0.9623], ["Nb", 0.8491, 0.9881, 0.9376], ["O", 0.6935, 0.9195, 0.9034], ["O", 0.4233, 0.3131, 0.7005], ["O", 0.4486, 0.2366, 0.8131], ["La", 0.3556, 0.899, 0.7284], ["O", 0.7824, 0.6417, 0.6352], ["Nb", 0.3302, 0.0059, 0.9457], ["O", 0.4827, 0.996, 0.9595], ["La", 0.4716, 0.7041, 0.9302], ["O", 0.4749, 0.9875, 0.6373], ["O", 0.1955, 0.6597, 0.8986], ["La", 0.5917, 0.4259, 0.9254], ["O", 0.4822, 0.7984, 0.69], ["La", 0.0787, 0.4193, 0.7239], ["Nb", 0.6934, 0.1664, 0.7642], ["O", 0.6284, 0.7316, 0.8456], ["O", 0.3036, 0.9566, 0.8309], ["La", 0.0589, 0.133, 0.6733], ["O", 0.6064, 0.0206, 0.7922], ["O", 0.269, 0.4824, 0.7552], ["O", 0.1647, 0.8361, 0.6361], ["O", 0.3069, 0.0928, 0.7443], ["La", 0.6472, 0.0162, 0.6732], ["Nb", 0.7913, 0.793, 0.6614], ["Nb", 0.7661, 0.8058, 0.8828], ["O", 0.4416, 0.5024, 0.8062], ["La", 0.0133, 0.6325, 0.9267], ["O", 0.8184, 0.158, 0.6355], ["Nb", 0.4518, 0.5649, 0.8503], ["Nb", 0.0542, 0.6869, 0.6668], ["O", 0.8652, 0.7481, 0.856], ["O", 0.741, 0.3447, 0.6394], ["O", 0.6244, 0.6462, 0.6799], ["O", 0.8132, 0.5577, 0.9048], ["O", 0.8797, 0.2659, 0.7565], ["O", 0.4508, 0.0541, 0.6888]]}, "structure_after_r2scan": {"lattice_angstrom": [[9.567, 5.524, 0.0], [-9.567, 5.524, 0.0], [0.0, 0.0, 46.92]], "sites_fractional": [["Ga", 0.003, 0.5093, 0.5944], ["Ga", 0.1635, 0.8337, 0.596], ["Ga", 0.994, 0.9938, 0.5988], ["Ga", 0.1548, 0.3349, 0.5991], ["Ga", 0.3342, 0.6666, 0.5981], ["Ga", 0.3313, 0.1665, 0.5983], ["Ga", 0.4948, 0.4984, 0.6003], ["Ga", 0.6632, 0.8322, 0.599], ["Ga", 0.4932, 0.9976, 0.5978], ["Ga", 0.6747, 0.3315, 0.5995], ["Ga", 0.8305, 0.6646, 0.5982], ["Ga", 0.8267, 0.1614, 0.5962], ["N", 0.1724, 0.6718, 0.5831], ["N", 0.3289, 0.0009, 0.5834], ["N", 0.1616, 0.1677, 0.5864], ["N", 0.3275, 0.4949, 0.5851], ["N", 0.4993, 0.8334, 0.5844], ["N", 0.5035, 0.3336, 0.5868], ["N", 0.6622, 0.6645, 0.5854], ["N", 0.8305, 0.9972, 0.5843], ["N", 0.661, 0.1629, 0.5839], ["N", 0.8316, 0.501, 0.5834], ["N", 0.9955, 0.8309, 0.5836], ["N", 0.9916, 0.334, 0.5833], ["Ga", 0.1686, 0.668, 0.5419], ["Ga", 0.3332, 0.0004, 0.5424], ["Ga", 0.1658, 0.1668, 0.5436], ["Ga", 0.3327, 0.4991, 0.5433], ["Ga", 0.5004, 0.8336, 0.5429], ["Ga", 0.5012, 0.3339, 0.5439], ["Ga", 0.6659, 0.6664, 0.5435], ["Ga", 0.8327, 0.999, 0.5428], ["Ga", 0.6656, 0.1665, 0.5426], ["Ga", 0.8322, 0.5001, 0.5423], ["Ga", 0.999, 0.8329, 0.5425], ["Ga", 0.9991, 0.3331, 0.5421], ["N", 0.0, 0.5, 0.529], ["N", 0.1667, 0.8333, 0.529], ["N", 0.0, 0.0, 0.529], ["N", 0.1667, 0.3333, 0.529], ["N", 0.3333, 0.6667, 0.529], ["N", 0.3333, 0.1667, 0.529], ["N", 0.5, 0.5, 0.529], ["N", 0.6667, 0.8333, 0.529], ["N", 0.5, 0.0, 0.529], ["N", 0.6667, 0.3333, 0.529], ["N", 0.8333, 0.6667, 0.529], ["N", 0.8333, 0.1667, 0.529], ["Ga", 0.0, 0.5, 0.4873], ["Ga", 0.1667, 0.8333, 0.4873], ["Ga", 0.0, 0.0, 0.4873], ["Ga", 0.1667, 0.3333, 0.4873], ["Ga", 0.3333, 0.6667, 0.4873], ["Ga", 0.3333, 0.1667, 0.4873], ["Ga", 0.5, 0.5, 0.4873], ["Ga", 0.6667, 0.8333, 0.4873], ["Ga", 0.5, 0.0, 0.4873], ["Ga", 0.6667, 0.3333, 0.4873], ["Ga", 0.8333, 0.6667, 0.4873], ["Ga", 0.8333, 0.1667, 0.4873], ["N", 0.1667, 0.6667, 0.4736], ["N", 0.3333, 1.0, 0.4736], ["N", 0.1667, 0.1667, 0.4736], ["N", 0.3333, 0.5, 0.4736], ["N", 0.5, 0.8333, 0.4736], ["N", 0.5, 0.3333, 0.4736], ["N", 0.6667, 0.6667, 0.4736], ["N", 0.8333, 1.0, 0.4736], ["N", 0.6667, 0.1667, 0.4736], ["N", 0.8333, 0.5, 0.4736], ["N", 0.0, 0.8333, 0.4736], ["N", 1.0, 0.3333, 0.4736], ["Ga", 0.1667, 0.6667, 0.4319], ["Ga", 0.3333, 1.0, 0.4319], ["Ga", 0.1667, 0.1667, 0.4319], ["Ga", 0.3333, 0.5, 0.4319], ["Ga", 0.5, 0.8333, 0.4319], ["Ga", 0.5, 0.3333, 0.4319], ["Ga", 0.6667, 0.6667, 0.4319], ["Ga", 0.8333, 1.0, 0.4319], ["Ga", 0.6667, 0.1667, 0.4319], ["Ga", 0.8333, 0.5, 0.4319], ["Ga", 0.0, 0.8333, 0.4319], ["Ga", 1.0, 0.3333, 0.4319], ["N", 0.0, 0.5, 0.4183], ["N", 0.1667, 0.8333, 0.4183], ["N", 0.0, 0.0, 0.4183], ["N", 0.1667, 0.3333, 0.4183], ["N", 0.3333, 0.6667, 0.4183], ["N", 0.3333, 0.1667, 0.4183], ["N", 0.5, 0.5, 0.4183], ["N", 0.6667, 0.8333, 0.4183], ["N", 0.5, 0.0, 0.4183], ["N", 0.6667, 0.3333, 0.4183], ["N", 0.8333, 0.6667, 0.4183], ["N", 0.8333, 0.1667, 0.4183], ["Ga", 0.0, 0.5, 0.3766], ["Ga", 0.1667, 0.8333, 0.3766], ["Ga", 0.0, 0.0, 0.3766], ["Ga", 0.1667, 0.3333, 0.3766], ["Ga", 0.3333, 0.6667, 0.3766], ["Ga", 0.3333, 0.1667, 0.3766], ["Ga", 0.5, 0.5, 0.3766], ["Ga", 0.6667, 0.8333, 0.3766], ["Ga", 0.5, 0.0, 0.3766], ["Ga", 0.6667, 0.3333, 0.3766], ["Ga", 0.8333, 0.6667, 0.3766], ["Ga", 0.8333, 0.1667, 0.3766], ["N", 0.1667, 0.6667, 0.3629], ["N", 0.3333, 1.0, 0.3629], ["N", 0.1667, 0.1667, 0.3629], ["N", 0.3333, 0.5, 0.3629], ["N", 0.5, 0.8333, 0.3629], ["N", 0.5, 0.3333, 0.3629], ["N", 0.6667, 0.6667, 0.3629], ["N", 0.8333, 1.0, 0.3629], ["N", 0.6667, 0.1667, 0.3629], ["N", 0.8333, 0.5, 0.3629], ["N", 0.0, 0.8333, 0.3629], ["N", 1.0, 0.3333, 0.3629], ["H", 0.3333, 1.0, 0.3412], ["H", 0.1667, 0.1667, 0.3412], ["H", 0.3333, 0.5, 0.3412], ["H", 0.5, 0.8333, 0.3412], ["H", 0.6667, 0.6667, 0.3412], ["H", 0.6667, 0.1667, 0.3412], ["H", 0.8333, 0.5, 0.3412], ["H", 0.0, 0.8333, 0.3412], ["H", 1.0, 0.3333, 0.3412], ["Ga", 0.0052, 0.4933, 0.9991], ["Ga", 0.1696, 0.8314, 0.0002], ["Ga", 0.0034, 0.002, 0.0013], ["Ga", 0.172, 0.3348, 0.0021], ["Ga", 0.3355, 0.6666, 0.998], ["Ga", 0.3384, 0.1715, 0.0009], ["Ga", 0.5029, 0.5012, 0.9954], ["Ga", 0.6724, 0.8372, 0.9994], ["Ga", 0.5059, 0.0002, 0.0], ["Ga", 0.6704, 0.3342, 0.9981], ["Ga", 0.8351, 0.6654, 0.0069], ["Ga", 0.8398, 0.1662, 0.9995], ["N", 0.1672, 0.6648, 0.0131], ["N", 0.3363, 0.0001, 0.0134], ["N", 0.1707, 0.1659, 0.0144], ["N", 0.3404, 0.503, 0.0132], ["N", 0.5044, 0.8338, 0.0132], ["N", 0.5053, 0.3381, 0.0129], ["N", 0.6686, 0.6677, 0.013], ["N", 0.8363, 0.9999, 0.0146], ["N", 0.6722, 0.168, 0.0127], ["N", 0.8401, 0.5001, 0.0134], ["N", 0.0041, 0.8333, 0.0139], ["N", 0.0025, 0.3308, 0.0149], ["Ga", 0.1669, 0.6659, 0.0547], ["Ga", 0.3341, 0.0003, 0.0551], ["Ga", 0.1675, 0.167, 0.0557], ["Ga", 0.3352, 0.5012, 0.0545], ["Ga", 0.5002, 0.8332, 0.0547], ["Ga", 0.5011, 0.3351, 0.0544], ["Ga", 0.6642, 0.6664, 0.0553], ["Ga", 0.833, 0.0002, 0.0555], ["Ga", 0.6676, 0.1668, 0.0546], ["Ga", 0.8344, 0.4979, 0.0556], ["Ga", 0.0021, 0.8348, 0.0561], ["Ga", 0.9999, 0.3327, 0.0557], ["N", 0.0, 0.5, 0.069], ["N", 0.1667, 0.8333, 0.069], ["N", 0.0, 0.0, 0.069], ["N", 0.1667, 0.3333, 0.069], ["N", 0.3333, 0.6667, 0.069], ["N", 0.3333, 0.1667, 0.069], ["N", 0.5, 0.5, 0.069], ["N", 0.6667, 0.8333, 0.069], ["N", 0.5, 0.0, 0.069], ["N", 0.6667, 0.3333, 0.069], ["N", 0.8333, 0.6667, 0.069], ["N", 0.8333, 0.1667, 0.069], ["Ga", 0.0, 0.5, 0.1107], ["Ga", 0.1667, 0.8333, 0.1107], ["Ga", 0.0, 0.0, 0.1107], ["Ga", 0.1667, 0.3333, 0.1107], ["Ga", 0.3333, 0.6667, 0.1107], ["Ga", 0.3333, 0.1667, 0.1107], ["Ga", 0.5, 0.5, 0.1107], ["Ga", 0.6667, 0.8333, 0.1107], ["Ga", 0.5, 0.0, 0.1107], ["Ga", 0.6667, 0.3333, 0.1107], ["Ga", 0.8333, 0.6667, 0.1107], ["Ga", 0.8333, 0.1667, 0.1107], ["N", 0.1667, 0.6667, 0.1244], ["N", 0.3333, 1.0, 0.1244], ["N", 0.1667, 0.1667, 0.1244], ["N", 0.3333, 0.5, 0.1244], ["N", 0.5, 0.8333, 0.1244], ["N", 0.5, 0.3333, 0.1244], ["N", 0.6667, 0.6667, 0.1244], ["N", 0.8333, 1.0, 0.1244], ["N", 0.6667, 0.1667, 0.1244], ["N", 0.8333, 0.5, 0.1244], ["N", 0.0, 0.8333, 0.1244], ["N", 1.0, 0.3333, 0.1244], ["Ga", 0.1667, 0.6667, 0.1661], ["Ga", 0.3333, 1.0, 0.1661], ["Ga", 0.1667, 0.1667, 0.1661], ["Ga", 0.3333, 0.5, 0.1661], ["Ga", 0.5, 0.8333, 0.1661], ["Ga", 0.5, 0.3333, 0.1661], ["Ga", 0.6667, 0.6667, 0.1661], ["Ga", 0.8333, 1.0, 0.1661], ["Ga", 0.6667, 0.1667, 0.1661], ["Ga", 0.8333, 0.5, 0.1661], ["Ga", 0.0, 0.8333, 0.1661], ["Ga", 1.0, 0.3333, 0.1661], ["N", 0.0, 0.5, 0.1797], ["N", 0.1667, 0.8333, 0.1797], ["N", 0.0, 0.0, 0.1797], ["N", 0.1667, 0.3333, 0.1797], ["N", 0.3333, 0.6667, 0.1797], ["N", 0.3333, 0.1667, 0.1797], ["N", 0.5, 0.5, 0.1797], ["N", 0.6667, 0.8333, 0.1797], ["N", 0.5, 0.0, 0.1797], ["N", 0.6667, 0.3333, 0.1797], ["N", 0.8333, 0.6667, 0.1797], ["N", 0.8333, 0.1667, 0.1797], ["Ga", 0.0, 0.5, 0.2214], ["Ga", 0.1667, 0.8333, 0.2214], ["Ga", 0.0, 0.0, 0.2214], ["Ga", 0.1667, 0.3333, 0.2214], ["Ga", 0.3333, 0.6667, 0.2214], ["Ga", 0.3333, 0.1667, 0.2214], ["Ga", 0.5, 0.5, 0.2214], ["Ga", 0.6667, 0.8333, 0.2214], ["Ga", 0.5, 0.0, 0.2214], ["Ga", 0.6667, 0.3333, 0.2214], ["Ga", 0.8333, 0.6667, 0.2214], ["Ga", 0.8333, 0.1667, 0.2214], ["N", 0.1667, 0.6667, 0.2351], ["N", 0.3333, 1.0, 0.2351], ["N", 0.1667, 0.1667, 0.2351], ["N", 0.3333, 0.5, 0.2351], ["N", 0.5, 0.8333, 0.2351], ["N", 0.5, 0.3333, 0.2351], ["N", 0.6667, 0.6667, 0.2351], ["N", 0.8333, 1.0, 0.2351], ["N", 0.6667, 0.1667, 0.2351], ["N", 0.8333, 0.5, 0.2351], ["N", 0.0, 0.8333, 0.2351], ["N", 1.0, 0.3333, 0.2351], ["H", 0.3333, 1.0, 0.2568], ["H", 0.1667, 0.1667, 0.2568], ["H", 0.3333, 0.5, 0.2568], ["H", 0.5, 0.8333, 0.2568], ["H", 0.6667, 0.6667, 0.2568], ["H", 0.6667, 0.1667, 0.2568], ["H", 0.8333, 0.5, 0.2568], ["H", 0.0, 0.8333, 0.2568], ["H", 1.0, 0.3333, 0.2568], ["O", 0.198, 0.3552, 0.9109], ["O", 0.8479, 0.2927, 0.8302], ["O", 0.0472, 0.7807, 0.7831], ["O", 0.9911, 0.5473, 0.809], ["O", 0.3202, 0.1467, 0.6377], ["O", 0.0778, 0.5219, 0.857], ["O", 0.3334, 0.6789, 0.9601], ["Nb", 0.0383, 0.4061, 0.8244], ["La", 0.4452, 0.1377, 0.8607], ["O", 0.1848, 0.7632, 0.6849], ["Nb", 0.4765, 0.9001, 0.8175], ["O", 0.6675, 0.2663, 0.8815], ["Nb", 0.2996, 0.9889, 0.6597], ["O", 0.0129, 0.4604, 0.9605], ["O", 0.1788, 0.2301, 0.7186], ["O", 0.0384, 0.2685, 0.859], ["O", 0.1852, 0.015, 0.6836], ["O", 0.9576, 0.2854, 0.6857], ["O", 0.0255, 0.5364, 0.6339], ["O", 0.2974, 0.4906, 0.6873], ["O", 0.5811, 0.0096, 0.8484], ["La", 0.6371, 0.4489, 0.6689], ["O", 0.4099, 0.5561, 0.8824], ["Nb", 0.5876, 0.3704, 0.7877], ["O", 0.347, 0.1657, 0.9611], ["O", 0.3168, 0.8235, 0.7789], ["O", 0.1208, 0.6248, 0.7421], ["O", 0.9233, 0.8713, 0.9127], ["Nb", 0.4401, 0.6253, 0.6671], ["O", 0.44, 0.7277, 0.8243], ["Nb", 0.0563, 0.1218, 0.8371], ["O", 0.5191, 0.3913, 0.7526], ["O", 0.9048, 0.4928, 0.68], ["O", 0.9649, 0.9641, 0.6377], ["O", 0.4875, 0.4956, 0.6398], ["O", 0.3536, 0.6579, 0.6366], ["O", 0.1695, 0.326, 0.9637], ["Nb", 0.035, 0.3114, 0.9382], ["O", 0.6634, 0.6384, 0.901], ["La", 0.8451, 0.7717, 0.8107], ["La", 0.7906, 0.1386, 0.8754], ["O", 0.9278, 0.7601, 0.6853], ["O", 0.2718, 0.4542, 0.8388], ["O", 0.6914, 0.3599, 0.9606], ["O", 0.0068, 0.4059, 0.9061], ["O", 0.6207, 0.0463, 0.7269], ["O", 0.7312, 0.5199, 0.8068], ["O", 0.0843, 0.2629, 0.8065], ["Nb", 0.1982, 0.4696, 0.8816], ["O", 0.0931, 0.3305, 0.6367], ["O", 0.8414, 0.969, 0.6858], ["La", 0.8207, 0.4819, 0.8569], ["O", 0.6921, 0.8553, 0.9599], ["O", 0.5343, 0.4126, 0.8588], ["O", 0.1676, 0.5034, 0.7898], ["Nb", 0.1288, 0.6667, 0.7805], ["O", 0.2678, 0.2352, 0.7762], ["La", 0.2375, 0.017, 0.7923], ["Nb", 0.3489, 0.247, 0.7321], ["O", 0.6668, 0.8319, 0.6388], ["O", 0.2193, 0.1287, 0.8456], ["O", 0.8865, 0.9823, 0.8544], ["O", 0.3534, 0.0267, 0.9071], ["Nb", 0.2816, 0.4024, 0.7899], ["O", 0.8699, 0.1568, 0.9608], ["O", 0.5281, 0.5278, 0.9571], ["Nb", 0.9279, 0.3499, 0.6517], ["O", 0.1756, 0.8451, 0.9597], ["O", 0.6846, 0.2864, 0.7682], ["O", 0.0192, 0.9995, 0.805], ["O", 0.9433, 0.1386, 0.9139], ["O", 0.9889, 0.9839, 0.9628], ["Nb", 0.8572, 0.9727, 0.9367], ["O", 0.7109, 0.9016, 0.9021], ["O", 0.4498, 0.3009, 0.6986], ["O", 0.4809, 0.2162, 0.8097], ["La", 0.353, 0.863, 0.7242], ["O", 0.8381, 0.6625, 0.6377], ["Nb", 0.3389, 0.0086, 0.9454], ["O", 0.4911, 0.0036, 0.9603], ["La", 0.4832, 0.6833, 0.9284], ["O", 0.4686, 0.9906, 0.6362], ["O", 0.2526, 0.6388, 0.901], ["La", 0.6268, 0.4211, 0.9231], ["O", 0.4765, 0.7847, 0.69], ["La", 0.106, 0.405, 0.7274], ["Nb", 0.7151, 0.1385, 0.7593], ["O", 0.6539, 0.7106, 0.845], ["O", 0.3318, 0.9375, 0.8288], ["La", 0.1037, 0.1632, 0.6704], ["O", 0.6256, 0.9977, 0.7878], ["O", 0.312, 0.467, 0.7533], ["O", 0.1521, 0.8306, 0.6356], ["O", 0.3292, 0.0739, 0.7424], ["La", 0.6351, 0.0072, 0.6718], ["Nb", 0.8127, 0.8218, 0.6636], ["Nb", 0.7934, 0.7922, 0.8822], ["O", 0.468, 0.4743, 0.8049], ["La", 0.0642, 0.6325, 0.9245], ["O", 0.8175, 0.1633, 0.636], ["Nb", 0.4827, 0.5399, 0.8471], ["Nb", 0.0162, 0.6779, 0.6654], ["O", 0.8952, 0.7355, 0.8562], ["O", 0.7317, 0.3423, 0.6381], ["O", 0.6407, 0.6617, 0.6801], ["O", 0.8542, 0.55, 0.9047], ["O", 0.9013, 0.2239, 0.7523], ["O", 0.4344, 0.023, 0.688]]}, "definitions": "The barrier for holes is the channel's valence edge less the insulator's, and that for electrons is the insulator's conduction edge less the channel's. By our own rule, the glass's valence edge passes over one filled level for every 20 anions, which in oxides usually puts it 0.2 to 0.7 eV under the highest, and with nitrogen can put it further. Its conduction edge passes over up to as many empty levels that are spread over fewer than ten atoms.", "run_times": ["r²SCAN and HSE06 on the channel's crystal (4 atoms): 11 s on 16 vCPUs (Intel Xeon).", "melt, quench and vibrations of the glass with PET-MAD, 6 runs (93 atoms): 1,845 to 2,363 s each on 4 vCPUs (AMD EPYC).", "r²SCAN relaxation of the glass in the DFT code, 6 runs (93 atoms): 279 to 1,120 s each on 16 vCPUs (Intel Xeon).", "levels of the glass in the DFT code, once with HSE06 and twice with dielectric-dependent PBE0, 6 runs (93 atoms): 301 to 709 s each on 16 vCPUs (Intel Xeon).", "melt and quench of the insulator on the channel with PET-MAD, 10 runs (276 atoms): 836 to 1,440 s each on 16 vCPUs (AMD EPYC, Intel Xeon).", "r²SCAN relaxation of the stack in the DFT code, 10 runs (366 atoms): 447 to 1,563 s each on 16 vCPUs (AMD EPYC, Intel Xeon)."]}